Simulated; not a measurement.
{"property": "core-level binding energies and their shifts (XPS)", "surface": "bare cubic TaN(100), distorted", "species": "aniline (aniline), adsorbed whole. 5 of its C are each bonded to 1 Ta of the surface.", "series": ["Core levels after adsorption of ammonia and the primary amines, RNH2, on bare cubic TaN(100), distorted, changing the group R", "Core levels after adsorption of substituted benzenes on bare cubic TaN(100), distorted, changing the substituent", "Core levels after adsorption of aniline on the bare (100) faces of cubic nitrides and carbides, changing the compound"], "slab": "The slab was cut from the bulk crystal, with 3 atomic layers. The lowest is held at the bulk's places. The best arrangements from annealing with the learned potential PET-MAD-S were at most 0.01 eV lower in DFT. Here its cell has 48 Ta, 49 N, 6 C and 7 H in all, on 1.54 nm², which makes 0.65 of the added species per nm². Real cubic TaN has vacancies. This perfect, thin slab distorts, which lifts one top N in four and lowers the energy by about 0.17 eV for each top Ta. That pattern is this cell's, not a measured one, and an adsorbate can change it. The clean face is metastable, as a rearranged form of a slab of 64 atoms lies about 0.9 eV lower in r²SCAN+rVV10.", "definition": "A binding energy is the energy that takes one electron out of that atom's core shell, with the other electrons relaxed and the nuclei held, as in the main line of an X-ray photoelectron spectrum (XPS). It counts from the Fermi level. For a shift from a gas, the clean face's work function is added. A shift is this line less the other, so that a positive one is a higher binding energy. Its initial-state part is the change in the depth of the shell's Kohn–Sham level without a hole, and its final-state part is the rest, which is negative where the hole is better screened. Satellites, multiplets and vibrations are left out.", "method": "Plane-wave PAW DFT in VASP 6.6.1, in r²SCAN, RPBE and PBEsol, all on that one structure, with a cutoff of 450 eV, real-space projectors, Gaussian smearing of 0.15 eV, a Γ-centred 3×3 mesh, and the Coulomb kernel cut off across the vacuum. The PAW files are Ta_pv, N_GW, C and H. Each energy is the difference of two self-consistent total energies, with and without the hole (ΔSCF). The hole is spherical and has no spin, and the rest of the core is frozen. The runs have no spin. The electron goes to the Fermi level. Our own classical correction, for a charge and its mirror image with the calculated dipole, takes out the repulsion of the hole's periodic images. Charges are Bader's, from critic2, and count the hole's own. They're only a rough guide to a shift, since a hole makes its atom's basin swell, and the border between two atoms of one element moves easily. So a species' gain of Bader electrons overstates what the hole draws from the slab, most of all where its atom is bonded to the surface. A bond here is a distance within about 0.4 Å of the sum of two covalent radii.", "scale": "The calculation gives only differences, so each functional is made to match one measured line of each element, which no shift depends on: C 1s at 290.84 eV in CH4 gas (as given by Wang and Chong, 2025); N 1s at 405.52 eV in NH3 gas (as given by Jana and Herbert, 2023); Ta 4f7/2 at 21.6 eV from the Fermi level in tantalum (as given by the X-Ray Data Booklet).", "known_errors": "Our lab check was on faces of metals, clean and with atoms or small molecules. r²SCAN missed 19 measured shifts of the substrate's own top atoms by 0.07 eV on average, or 20% of their mean size (RPBE by 0.06 eV and PBEsol by 0.06 eV), and by 0.1 at most, and had the right sign in 15 of the 15 of 0.2 eV or more. It missed 34 binding energies by 0.20 eV on average, or 0.05% (RPBE by 0.26 eV and PBEsol by 0.27 eV), and by 0.7 at most. In a change of those from one species or surface to another it missed by 0.29 eV, or 23% of the changes' mean size. That met our own marks. It had no case like this one, with such a species on this sort of substrate, so these values' errors may be larger. The scale of Ta is set in a metallic crystal, and carries over to other materials less well. On such scales r²SCAN's binding energies of gases were off from measurements by -0.1 to +0.1 eV for Sn, -1.2 to -0.3 eV for Ti, -1.1 to -0.3 eV for Cr, +0.3 to +0.4 eV for Fe and +0.2 to +0.9 eV for Co (at most 0.3%), and no other element was tested. A distance between such a line and another element's has that error too, and shifts between like compounds should be surer. On the molecules by which we chose the PAW files, r²SCAN's shifts differed on average from those of all-electron PySCF, whose whole core relaxes, by 0.05 eV for C (1%; 10 molecules; 0.03 eV in the final-state part alone), 0.04 eV for N (1%; 8 molecules; 0.02 eV in the final-state part alone) and 0.19 eV for Ta (6%; 3 molecules; 0.07 eV in the final-state part alone). In tests on Al, Cu or Ru, a line moved by 0.02 eV on average and 0.07 at most with the holes twice as far apart, at the same coverage (6 holes, in PBEsol); by 0.01 eV on average and 0.02 at most with a finer k-mesh (6 holes, in PBEsol); by 0.04 eV on average and 0.14 at most with a cutoff of 600 eV and exact projectors (6 holes, in r²SCAN). At the top of a tall species the holes' distance moved one by 0.11 eV. No thicker slab of a metal was tested. No shift of a surface species from a free molecule was checked against measurements, and such a one also has the error of the face's vacuum level. The lines are for this coverage, and include the field of the species in the other cells. In three PBEsol tests outside metals, a quarter of the coverage moved a line by 0.14 to 0.37 eV, or 14 to 27% of the species' change to the vacuum level. A line also depends on its structure: bonds 0.02 Å shorter moved one molecule's Hf 4f by 0.22 eV.", "substrate": {"about": "Its own lines are of a hole in a supercell of 128 atoms of the bulk crystal, at the slab's calculated lattice. The scales' crystals have lattices of their own, so even a pure metal's line can differ a little from the one that sets its scale.", "doubt": "Ta's levels in the clean slab's middle lie 0.8 eV higher than the bulk's, from the Fermi level in r²SCAN. So the slab is probably too thin, or too distorted, and its lines and shifts may be off by as much.", "binding_energy_eV": {"Ta 4f7/2": {"r²SCAN": 24.02, "RPBE": 23.92, "PBEsol": 23.89}, "N 1s": {"r²SCAN": 398.42, "RPBE": 398.45, "PBEsol": 398.64}}, "clean_face's_work_function_eV": {"r²SCAN": 3.28, "RPBE": 3.18, "PBEsol": 3.49}, "work_function_with_the_species_in_r²SCAN_eV": 3.06}, "lines": [{"line": "C 1s", "atom": "C1", "which_is": "C in aniline, bonded to H and 2 C, and to Ta of the surface", "atoms_like_it_with_itself": 4, "bond_lengths_ang": {"H": [1.09], "C": [1.44, 1.52], "surface Ta": [2.37]}, "height_over_the_clean_face's_outermost_heavy_atom_ang": 1.6, "binding_energy_eV": {"r²SCAN": 284.4, "RPBE": 284.37, "PBEsol": 284.44}, "shifts": [{"from": "free aniline's C bonded to H and 2 C (the one at 289.86 eV in r²SCAN, 1.39 and 1.40 Å from its heavy neighbours)", "eV": {"r²SCAN": -2.19, "RPBE": -2.22, "PBEsol": -2.03}, "initial-state_part_in_r²SCAN_eV": 0.16, "final-state_part_in_r²SCAN_eV": -2.35}], "in_r²SCAN": {"bader_charge_without_and_with_the_hole_e": [-0.16, -1.16], "species'_gain_of_bader_electrons_with_the_hole": 0.68, "range_of_the_like_atoms'_initial-state_shifts_from_this_one_eV": [-0.04, 0.21], "correction_for_the_hole's_images_already_included_eV": -0.01}}, {"line": "C 1s", "atom": "C2", "which_is": "C in aniline, bonded to H and 2 C, and to Ta of the surface", "atoms_like_it_with_itself": 1, "bond_lengths_ang": {"H": [1.09], "C": [1.4, 1.43], "surface Ta": [2.74]}, "height_over_the_clean_face's_outermost_heavy_atom_ang": 1.8, "binding_energy_eV": {"r²SCAN": 284.61, "RPBE": 284.55, "PBEsol": 284.64}, "shifts": [{"from": "free aniline's C bonded to H and 2 C (the one at 289.69 eV in r²SCAN, 1.39 and 1.39 Å from its heavy neighbours)", "eV": {"r²SCAN": -1.81, "RPBE": -1.87, "PBEsol": -1.64}, "initial-state_part_in_r²SCAN_eV": 1.06, "final-state_part_in_r²SCAN_eV": -2.87}], "in_r²SCAN": {"bader_charge_without_and_with_the_hole_e": [-0.26, -1.27], "species'_gain_of_bader_electrons_with_the_hole": 0.84, "correction_for_the_hole's_images_already_included_eV": 0.0}}, {"line": "N 1s", "atom": "N3", "which_is": "N in aniline, bonded to 2 H and C", "atoms_like_it_with_itself": 1, "bond_lengths_ang": {"H": [1.01, 1.01], "C": [1.35]}, "height_over_the_clean_face's_outermost_heavy_atom_ang": 2.6, "binding_energy_eV": {"r²SCAN": 400.32, "RPBE": 400.18, "PBEsol": 400.15}, "shifts": [{"from": "the substrate's own line", "eV": {"r²SCAN": 1.9, "RPBE": 1.73, "PBEsol": 1.51}, "initial-state_part_in_r²SCAN_eV": 0.08, "final-state_part_in_r²SCAN_eV": 1.82}, {"from": "free aniline's N bonded to 2 H and C", "eV": {"r²SCAN": -1.68, "RPBE": -1.84, "PBEsol": -1.67}, "initial-state_part_in_r²SCAN_eV": 0.78, "final-state_part_in_r²SCAN_eV": -2.46}], "in_r²SCAN": {"bader_charge_without_and_with_the_hole_e": [-1.32, -1.34], "species'_gain_of_bader_electrons_with_the_hole": 0.68, "correction_for_the_hole's_images_already_included_eV": -0.01}}, {"line": "C 1s", "atom": "C4", "which_is": "C in aniline, bonded to N and 2 C", "atoms_like_it_with_itself": 1, "bond_lengths_ang": {"N": [1.35], "C": [1.43, 1.44]}, "height_over_the_clean_face's_outermost_heavy_atom_ang": 2.0, "binding_energy_eV": {"r²SCAN": 285.68, "RPBE": 285.56, "PBEsol": 285.69}, "shifts": [{"from": "free aniline's C bonded to N and 2 C", "eV": {"r²SCAN": -2.37, "RPBE": -2.45, "PBEsol": -2.22}, "initial-state_part_in_r²SCAN_eV": 0.93, "final-state_part_in_r²SCAN_eV": -3.3}], "in_r²SCAN": {"bader_charge_without_and_with_the_hole_e": [0.37, -0.74], "species'_gain_of_bader_electrons_with_the_hole": 0.94, "correction_for_the_hole's_images_already_included_eV": 0.0}}, {"line": "Ta 4f7/2", "atom": "Ta5", "which_is": "surface Ta bonded to 5 N, and to 2 C of the species", "atoms_like_it_with_itself": 1, "bond_lengths_ang": {"N": [2.19, 2.22, 2.24, 2.25, 2.35], "species C": [2.43, 2.74]}, "height_over_the_clean_face's_outermost_heavy_atom_ang": -0.6, "binding_energy_eV": {"r²SCAN": 23.83, "RPBE": 23.68, "PBEsol": 23.64}, "shifts": [{"from": "the substrate's own line", "eV": {"r²SCAN": -0.2, "RPBE": -0.24, "PBEsol": -0.25}, "initial-state_part_in_r²SCAN_eV": -0.29, "final-state_part_in_r²SCAN_eV": 0.09}], "in_r²SCAN": {"bader_charge_without_and_with_the_hole_e": [1.84, 1.35], "correction_for_the_hole's_images_already_included_eV": 0.0}}, {"line": "Ta 4f7/2", "atom": "Ta6", "which_is": "surface Ta bonded to 5 N, and to C of the species", "atoms_like_it_with_itself": 3, "bond_lengths_ang": {"N": [2.19, 2.22, 2.22, 2.24, 2.24], "species C": [2.37]}, "height_over_the_clean_face's_outermost_heavy_atom_ang": -0.6, "binding_energy_eV": {"r²SCAN": 23.9, "RPBE": 23.73, "PBEsol": 23.69}, "shifts": [{"from": "the substrate's own line", "eV": {"r²SCAN": -0.12, "RPBE": -0.19, "PBEsol": -0.21}, "initial-state_part_in_r²SCAN_eV": -0.23, "final-state_part_in_r²SCAN_eV": 0.11}], "in_r²SCAN": {"bader_charge_without_and_with_the_hole_e": [1.94, 1.42], "range_of_the_like_atoms'_initial-state_shifts_from_this_one_eV": [-0.09, 0.02], "correction_for_the_hole's_images_already_included_eV": 0.0}}], "agreement_of_the_functionals": {"shifts_whose_sign_they_agree_on": 7, "shifts_whose_sign_they_disagree_on": 0, "their_mean_span": "0.19 eV, or 13% of the shifts' mean size"}, "clean_face's_top_atoms'_binding_energies_in_r²SCAN_eV": ["N bonded to 5 Ta, 0.0 Å deep: 397.65", "Ta bonded to 5 N, 0.7 Å deep: 23.85", "N bonded to 5 Ta, 0.6 Å deep: 397.33"], "structure": {"about": "In Å, with z along the outward normal. The atoms with lines are numbered, and the rest of the species and the slab's nearest atoms follow.", "cell_ang": [[12.409, 0.0, 0.0], [0.0, 12.409, 0.0], [0.0, 0.0, 18.0]], "atoms": ["C1 0.00 0.00 0.00", "C2 2.22 -1.17 0.17", "N3 -1.75 -1.33 0.97", "C4 -0.55 -1.29 0.34", "Ta5 2.48 0.15 -2.21", "Ta6 -0.72 0.37 -2.23", "C 1.52 0.03 0.02", "C 1.63 -2.46 -0.03", "C 0.10 -2.52 0.01", "H -2.26 -2.21 0.97", "H -2.34 -0.51 0.92", "H -0.44 0.81 0.59", "H 1.97 0.93 0.44", "H 3.26 -1.13 0.48", "H 2.12 -3.26 0.52", "H -0.29 -3.37 0.57", "N -2.25 1.86 -1.76", "N 0.82 -1.26 -2.39", "N -2.21 -1.26 -2.04", "N 0.90 1.89 -2.23", "N 4.17 -1.26 -1.94", "N -0.66 0.14 -4.46", "N 2.45 0.46 -4.43", "N 3.94 1.84 -1.96", "Ta 2.48 -2.69 -2.20", "Ta -0.70 -2.89 -2.23", "Ta 3.85 -1.26 -4.25", "Ta -2.10 1.84 -4.29", "Ta -3.66 0.33 -2.33", "Ta -0.77 3.31 -2.32", "Ta 5.48 0.36 -2.35", "Ta 0.74 1.84 -4.42", "N 0.91 -4.41 -2.22", "Ta 1.06 -1.26 -4.48", "Ta -2.33 -1.26 -4.33", "Ta 4.13 1.83 -4.31", "N -2.24 -4.37 -1.73", "N 3.95 -4.36 -1.97", "Ta 2.56 3.50 -2.31"]}, "run_times": ["the ground state of a slab in VASP, in PBEsol and then RPBE and then r²SCAN (110 atoms): 2,190 s on 16 vCPUs (AMD EPYC).", "a core hole of a slab in VASP, in PBEsol and then RPBE and then r²SCAN, 6 runs (110 atoms): 2,347 to 3,245 s each on 16 vCPUs (AMD EPYC)."]}